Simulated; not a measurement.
{"step": "CCHCH2CCCHCHC* → CHCCCH2CHC* + CHC*", "face": "Rh(211)", "about": "Part of a network of reactions for the thermal atomic layer deposition of Rh on itself. The slab was cut from the crystal at rev-vdW-DF2's lattice (a = 3.811 Å), and is 8.4 Å thick, with its lowest 50% of atoms held. It has (111) terraces three atoms wide, between (100) steps. In rev-vdW-DF2's tests of this slab with Cl, CO and an adatom, a finer k-mesh than the energies' moved an energy of adsorption by up to 0.02 eV (1.3%), a wider cell (where the site was the same) by 0.006 eV (0.4%), and more held layers by 0.03 eV (1.7%), where the percentages are of those energies' mean size. The clean slab has no moment in rev-vdW-DF2, but r²SCAN+rVV10 has a magnetic state that is 2 meV an atom lower, which isn't used.", "method": "Plane-wave PAW DFT in our DFT code. rev-vdW-DF2 made the structures and vibrations, from starts that learned potentials proposed, and r²SCAN+rVV10, optB88-vdW and RPBE are single points on those structures. optB88-vdW is close kin to rev-vdW-DF2, so their agreement shows little, and RPBE has no dispersion, so it binds large fragments too weakly. A star marks what is adsorbed. Each fragment is alone in its cell on a clean face, where a film that grows is crowded and rough. Energies are electronic, with no zero-point energy unless they say so. The slab is Rh72, with its lowest 36 atoms held, in a cell of 1.07 nm² by 25 Å, with a dipole correction. Its k-mesh is 2×2 shifted for structures and 3×3 for energies, which are extrapolated from a Gaussian smearing of 0.2 eV. Each energy had a search for lower electronic states. rev-vdW-DF2's also tested for a magnet, and the other methods have spin only where it found one. Wavenumbers are with the slab held still, so by the reduced mass the stretch of a bond to one of its atoms is too low, by up to about half where that atom is much the lighter. Reactants and products are each at their lowest found, and apart, from runs that aren't among those timed here. Atoms count as bonded within 1.22 times the sum of their covalent radii plus 0.1 Å, and hollows of different stacking aren't told apart.", "search": "The learned potential PET-MAD began 18 scans and 40 guesses with the bonds half made, and refined the lowest, which it also tried at 24 other places. Another learned potential climbed from 32 copies of the lowest tops. DFT tried 2 of the lowest paths, and a lower one may exist. Moves between sites and conformers are taken to be faster than the step. One calculator jumped between all these structures, which is the likely cause of any warning on its trajectory's energy.", "known_errors": ["Against 15 barriers of small molecules on Ru, Rh, Ir and NiAl, derived from measurements (three are those of functionals that match molecular beams, one of them RPBE), the mean absolute error was 0.41 eV (46% of the mean size) in rev-vdW-DF2, 0.50 (55%) in r²SCAN+rVV10, 0.35 (39%) in optB88-vdW and 0.16 (18%) in RPBE. On average rev-vdW-DF2 put the 7 from the gas 0.56 eV (77%) too low, the 5 splittings on the surface 0.29 eV (31%) too low and the 3 recombinations 0.28 eV (22%) too high. In rev-vdW-DF2, 29 differences between them of over 0.2 eV (0.87 on average) were 58% off, and 86% had the right sign. So rev-vdW-DF2 missed our pass mark (0.2 eV and 25%, with differences under 50% off and 85% right in sign). RPBE met it. Trends between faces are barely tested. No measured case had a halogen, a precursor or a large ligand, or was on Mo or a silicide.", "A random 162 steps were searched again on PET-MAD alone, about three times as hard and from another seed. In rev-vdW-DF2 its top was over 0.1 eV lower (about 14% of a typical barrier) in 24, and that much higher in 11. Only 10 of the lower ones were converged saddles that lead to the products, and those were at most 0.5 eV lower.", "As a test of the program alone, VASP made r²SCAN+rVV10 single points on the same structures for 1099 steps of smaller fragments without spin. Its barriers differed from our DFT code's by a mean 0.004 eV (0.6% of their mean size), and by at most 0.03."], "outcome": "The top is a saddle that was converged on DFT's forces, with a negative curvature along its mode. DFT relaxations from its two sides gave the structures before and after it. Those could stop at 0.05 eV/Å, so either may be a shelf and no true minimum.", "top_above_the_reactants_eV": {"rev-vdW-DF2": 1.29, "r²SCAN+rVV10": 1.35, "optB88-vdW": 1.29, "RPBE": 1.11, "range": "0.24 eV, 19% of their mean size (0.06 eV without RPBE)"}, "reaction_energy_eV": {"rev-vdW-DF2": -0.33, "r²SCAN+rVV10": -0.43, "optB88-vdW": -0.32, "RPBE": -0.56, "range": "0.24 eV, 59% of their mean size (0.11 eV without RPBE)", "signs": "agree"}, "rates": {"about": "By transition-state theory, at kT/h over the highest in free energy of the top and the two sides, with no tunnelling, diffusion or count of equivalent paths. Where two fragments meet, a constant is per site, and is to be multiplied by both coverages. The adsorbate's atoms vibrate harmonically on a rigid slab, with imaginary modes and those under 50 cm⁻¹ raised to that, which understates the entropy of what is loosely bound.", "°C": [200, 300, 400], "forward": {"rev-vdW-DF2_zero_point_change_to_the_top_eV": -0.08, "rev-vdW-DF2_prefactor_over_the_top_at_300_°C_per_s": "1.4e+13", "log10_rate_constant_per_s": {"rev-vdW-DF2": [0.2, 2.5, 4.1], "r²SCAN+rVV10": [-0.5, 2.0, 3.7], "optB88-vdW": [0.1, 2.5, 4.1], "RPBE": [2.0, 4.0, 5.4], "range": [2.5, 2.0, 1.7], "range_without_RPBE": [0.7, 0.5, 0.4]}}, "backward": {"rev-vdW-DF2_zero_point_change_to_the_top_eV": 0.0, "rev-vdW-DF2_prefactor_over_the_top_at_300_°C_per_s": "6.2e+12", "log10_rate_constant_per_s": {"rev-vdW-DF2": [-4.4, -1.4, 0.7], "r²SCAN+rVV10": [-6.1, -2.8, -0.5], "optB88-vdW": [-4.4, -1.4, 0.8], "RPBE": [-5.0, -1.9, 0.3], "range": [1.7, 1.4, 1.3], "range_without_RPBE": [1.7, 1.4, 1.3]}}}, "in_rev-vdW-DF2": {"apart": {"CCHCH2CCCHCHC*": "C to 3 Rh (×2); C to 1 Rh (×3); C to 2 Rh (×2)", "CHC*": "C to 3 Rh; C to 2 Rh", "CHCCCH2CHC*": "C to 3 Rh; C to 1 Rh; C to 2 Rh (×3)"}, "along_the_path": {"before": {"eV_against_the_top_on_the_structures_mesh": -0.76, "parting_C2–C4_Å": 1.46, "bonded": "C to 3 Rh (×2); C to 1 Rh (×3); C to 2 Rh (×2)"}, "top": {"eV_against_the_top_on_the_structures_mesh": 0.0, "parting_C2–C4_Å": 1.96, "bonded": "C to 3 Rh (×2); C to 1 Rh (×2); C to 2 Rh (×3)"}, "after": {"eV_against_the_top_on_the_structures_mesh": -1.33, "parting_C2–C4_Å": 3.04, "bonded": "C to 3 Rh (×2); C to 2 Rh (×4); C to 1 Rh"}}, "at_the_top": {"bonds_to_the_slab_Å": {"C1–Rh(s)": [2.0, 2.02, 2.06], "C2–Rh(s)": [2.04], "C4–Rh(s)": [2.11, 2.32], "C6–Rh(s)": [2.03, 2.27], "C7–Rh(s)": [2.06, 2.13], "C11–Rh(s)": [2.28], "C13–Rh(s)": [1.92, 2.01, 2.03]}, "own_bonds_Å": {"C1–C2": 1.41, "C4–C6": 1.45, "C6–C7": 1.41, "C7–C8": 1.52, "C8–C11": 1.51, "C11–C13": 1.41}, "bader_charge_e": -1.17, "bader_charges_e": {"C1": -0.32, "C2": -0.17, "C4": -0.19, "C6": -0.2, "C7": -0.17, "C8": 0.07, "C11": -0.07, "C13": -0.35}, "work_function_eV": {"clean": 5.15, "with_it": 4.42}, "d_band_centre_of_the_bonded_atoms_when_clean_eV": -1.76, "largest_move_of_a_slab_atom_Å": 0.2, "wavenumbers_cm-1": "558i 181 198 224 268 307 340 359 382 402 445 460 481 497 519 533 625 667 679 752 806 846 919 944 1011 1045 1099 1111 1140 1167 1221 1331 1352 1398 2865 2956 2965 3014 3033", "structure_Å": "C1 0.00 0.00 0.10; C2 -0.17 -1.00 1.08; H3 -0.36 -0.82 2.15; C4 1.21 -2.39 1.13; H5 1.24 -2.56 2.22; C6 2.47 -2.10 0.47; C7 3.77 -1.70 0.85; C8 4.24 -1.21 2.21; H9 5.08 -1.83 2.58; H10 3.43 -1.28 2.96; C11 4.65 0.24 2.03; H12 5.08 0.79 2.88; C13 3.97 0.90 1.00; Rh(s) -1.36 0.68 -1.29; Rh(s) 0.74 -1.00 -1.48; Rh(s) 1.06 1.55 -0.59; Rh(s) -0.60 -2.73 0.10; Rh(s) 1.43 -4.43 0.07; Rh(s) 2.82 -2.73 -1.42; Rh(s) 3.18 -0.18 -0.52; Rh(s) 5.25 -1.94 -0.56; Rh(s) 5.75 0.69 0.09; Rh(s) 3.51 2.52 0.08"}}, "run_times": ["a search for a fragment's poses with the learned potential PET-MAD (85 atoms): 731 s on 16 vCPUs (AMD EPYC).", "a search for a step's saddles with the learned potential PET-MAD (85 atoms): 457 s on 16 vCPUs (AMD EPYC).", "rev-vdW-DF2 search for a saddle and its ends in our DFT code, with the learned potential PET-MAD choosing the steps (85 atoms): 696 s on 16 vCPUs (AMD EPYC).", "rev-vdW-DF2 relaxation of a slab in our DFT code (72 atoms): 34 s on 16 vCPUs (AMD EPYC).", "rev-vdW-DF2 single point on a slab in our DFT code, with a search for lower electronic states, 3 runs (72 to 85 atoms): 25 to 515 s each on 16 vCPUs (AMD EPYC).", "r²SCAN+rVV10 single point on a slab in our DFT code, with a search for lower electronic states, 2 runs (72 to 85 atoms): 122 to 186 s each on 16 vCPUs (AMD EPYC).", "optB88-vdW single point on a slab in our DFT code, with a search for lower electronic states, 2 runs (72 to 85 atoms): 38 to 234 s each on 16 vCPUs (AMD EPYC, Intel Xeon).", "RPBE single point on a slab in our DFT code, with a search for lower electronic states, 2 runs (72 to 85 atoms): 29 to 41 s each on 16 vCPUs (AMD EPYC, Intel Xeon).", "searches for saddles and their ends with a learned potential, and not DFT (85 atoms): 22 s on one shared H100.", "rev-vdW-DF2 force constants of an adsorbate by finite differences in our DFT code, 3 runs (85 atoms): 766 to 1,084 s each on 16 vCPUs (Intel Xeon)."]}